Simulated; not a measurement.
{"formula": "TlBaYBr6", "space_group": "P-31c", "property": "relaxed structure and formation energy", "method": {"name": "r²SCAN+rVV10", "program": "our DFT code"}, "notes": ["A learned potential took the relaxation's first steps, and DFT finished it. No distortion of lower symmetry was looked for, except any that an order of spins or orbitals brings, so the crystal may be unstable against one.", "The values with spin–orbit coupling rest on a further run, with no atom moved. All the others leave it out. In our tests on six compounds, our DFT code and VASP differed by 0.01 eV per atom on average in the coupling's effect on the formation energy.", "The hull is built from a list of measured and predicted phases of these elements, in the same method. Most of those were relaxed by a learned potential and then loosely by DFT, which in a few left the potential's cell as it was.", "In our tests the cohesive energies of 22 transition metals missed by 0.4 eV per atom on average, and a compound carries its elements' errors in proportion.", "Without spin–orbit coupling, which lowers free atoms of Tl, Pb, Bi and Po, the cohesive energy is too high.", "Our list of phases has no other structure of this formula, so none was compared.", "The gap of a halide in r²SCAN+rVV10 is typically 25 to 35% too narrow, by our tests.", "With spin–orbit coupling a gap in r²SCAN+rVV10 is usually too narrow, so it needn't be nearer the real one than the gap without."], "values": {"formation_energy_eV_per_atom": -1.957, "energy_above_hull_meV_per_atom": 74, "cohesive_energy_eV_per_atom": 3.94, "band_gap_eV": 3.95, "gap_is_direct": false, "least_direct_gap_eV": 4.1, "density_g_per_cm3": 4.35, "volume_Å3_per_atom": 38.62, "magnetic_order": "none", "formation_energy_with_spin_orbit_eV_per_atom": -1.934, "band_gap_with_spin_orbit_eV": 3.77, "least_direct_gap_with_spin_orbit_eV": 3.79, "dimensions_of_bonding": 3, "is_polar": false, "nearest_neighbours_Å": {"Y–Br": 2.8, "Ba–Br": 3.21, "Tl–Br": 3.29}, "neighbours": {"Tl": "6 Br at 3.29 Å [TlBr₆ octahedron, angles 82 to 98°]", "Ba": "6 Br at 3.21 Å [BaBr₆ octahedron, angles 75 to 97°]", "Y": "6 Br at 2.80 Å [YBr₆ octahedron]", "Br": "1 Y at 2.80 Å, 1 Ba at 3.21 Å and 1 Tl at 3.29 Å"}, "lowest_mixture_of_other_formulas": [{"formula": "Tl2YBr5", "space_group": "Pnma", "share_of_atoms": 0.444, "formation_energy_eV_per_atom": -1.586, "structure_is_by_analogy": true}, {"formula": "BaBr2", "space_group": "Pnma", "share_of_atoms": 0.333, "formation_energy_eV_per_atom": -2.556, "structure_is_from": "the Materials Project"}, {"formula": "YBr3", "space_group": "C2/m", "share_of_atoms": 0.222, "formation_energy_eV_per_atom": -2.13, "structure_is_from": "the Materials Project"}], "energy_above_that_mixture_meV_per_atom": 74}, "structure": {"cell": {"a": 7.904, "c": 12.849}, "sites": [["Tl", "2b", 0, 0, 0], ["Ba", "2c", "1/3", "2/3", 0.25], ["Y", "2d", "2/3", "1/3", 0.25], ["Br", "12i", 0.0398, 0.3809, 0.6251]], "relaxed_in": "r²SCAN+rVV10", "before_relaxation": {"source": "a calculated one from the Alexandria database", "space_group": "P-31c", "cell": {"a": 7.965, "c": 13.677}, "sites": [["Tl", "2b", 0, 0, 0], ["Ba", "2c", "1/3", "2/3", 0.25], ["Y", "2d", "2/3", "1/3", 0.25], ["Br", "12i", 0.0402, 0.3809, 0.6309]]}}, "notes_on_the_results": {"notes": ["Through its 6 Br, Tl shares corners with 6 Ba and 6 Y. Through its 6 Br, Ba shares edges with 3 Y, and corners with 6 Tl. Through its 6 Br, Y shares edges with 3 Ba, and corners with 6 Tl.", "The formation energy is relative to hcp Tl, bcc Ba, hcp Y (ferromagnetic in r²SCAN+rVV10, unlike the real metal; the moments lower that metal by about 40 meV per Y atom) and solid Br₂.", "No moments survive from a start with parallel spins.", "The band gap is indirect, from Γ to M. The least direct gap lies at Γ."], "on_the_method": {"known_error": "On compounds with a large volume per atom in our tests, it missed measured formation enthalpies by 0.06 eV per atom and volumes by 1.7% on average. Its competing phases and elements may have used any of our builds. Put on one zero, their energies agreed within 0.13 meV per atom in nine of ten, but about one magnetic run in fifty ended in another state."}}, "run_times": {"relaxation_and_ground_state": ["The learned potential PET-MAD, first guess at the structure, which DFT may not use (18 atoms): 11 s on 4 vCPUs (Intel Xeon).", "Our DFT code, r²SCAN+rVV10 single point, 2 runs (18 atoms): 12 s (12 k-points) and 23 s (18 k-points, spin-polarised) on 4 vCPUs (Intel Xeon).", "Our DFT code, r²SCAN+rVV10 relaxation, 2 runs (18 atoms): 7 s (18 k-points, 7 steps) and 8 s (75 k-points, 2 steps) on 16 vCPUs.", "Our DFT code, r²SCAN+rVV10 single point with band energies, 2 runs (18 atoms, 18 k-points): 5 s (bands at 19 k-points) and 13 s (bands at 33 k-points) on 16 vCPUs.", "Our DFT code, r²SCAN+rVV10+SOC single point with band energies, 2 runs (18 atoms, 12 k-points): 11 s (bands at 8 k-points) and 27 s (with a search for the band edges over many further k-points) on 16 vCPUs (Intel Xeon).", "Together these used 22 vCPU-minutes."]}}